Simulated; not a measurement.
{"formula": "Fe2Co3Zn", "space_group": "Cmmm", "property": "Bader charges", "method": {"name": "r²SCAN, with Bader's analysis of the density", "program": "our DFT code", "known_error": "In our tests on over 100 crystals, our DFT code's and VASP's mean charges of an element differed by 0.01 e in the median, and by about 0.3 e at most, in perchlorates, where our DFT code's match a calculation with all the electrons."}, "notes": ["A Bader charge is not an oxidation state: in a salt it's usually smaller, and in an alloy it also counts how the atoms share the space.", "Our own script averages the atoms' charges, and gives any maximum of the density on a bond between two like atoms of a non-metal or metalloid to those atoms.", "Electrons between the atoms, as in an electride, count as an atom's unless the density has a maximum there.", "The remaining notes are on the crystal's structure and ground state.", "r²SCAN puts the magnetic metals Cr, Fe and Co too low in energy beside many of their compounds, so one that has been made can seem unstable, most of all where that element is among its competing phases.", "r²SCAN can give a metal moments that are too large, or that the real one lacks, and can choose the wrong order."], "structure": {"cell": {"a": 4.039, "b": 12.027, "c": 2.848}, "sites": [["Fe", "4i", 0, 0.3339, 0], ["Co", "2c", 0.5, 0, 0.5], ["Co", "4j", 0, 0.1707, 0.5], ["Zn", "2a", 0, 0, 0]], "relaxed_in": "r²SCAN", "starting_structure": "a calculated one from the Alexandria database"}, "values": {"mean_charges_e": {"Fe": 0.28, "Co": -0.21, "Zn": 0.07}, "mean_basin_volumes_Å3": {"Fe": 10.9, "Co": 12.0, "Zn": 11.4}}, "ground_state": {"method": "r²SCAN", "program": "our DFT code", "energy_above_hull_meV_per_atom": 54, "magnetic_order": "ferromagnetic"}, "run_times": {"this_property": ["Our DFT code, r²SCAN single point with Bader charges (6 atoms, 1,152 k-points, spin-polarised): 2.2 min on 4 vCPUs (AMD EPYC)."]}}